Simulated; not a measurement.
{"formula": "FeCo3Pt", "space_group": "P2_1/m", "property": "relaxed structure and formation energy", "method": {"name": "r²SCAN", "program": "dft", "known_error": "On magnetic metals in our tests, it missed measured formation enthalpies by 0.08 eV per atom and volumes by 2% on average. Its competing phases and elements may have used any of our builds. Put on one zero, their energies agreed within 0.13 meV per atom in nine of ten, but about one magnetic run in fifty ended in another state."}, "notes": ["A learned potential took the relaxation's first steps, and DFT finished it. No distortion of lower symmetry was looked for, except any that an order of spins or orbitals brings, so the crystal may be unstable against one.", "The values with spin–orbit coupling rest on a further run, with no atom moved and the spins started along c. All the others leave it out.", "The hull is built from a list of measured and predicted phases of these elements, in the same method. Most of those were relaxed by a learned potential and then loosely by DFT, which in a few left the potential's cell as it was.", "In our tests the cohesive energies of 22 transition metals missed by 0.4 eV per atom on average, and a compound carries its elements' errors in proportion.", "The states at the Fermi level are averaged over about 0.1 eV.", "A label such as Co1 counts that element's sites, in the structure's order.", "The formation energy is relative to ferromagnetic bcc Fe, ferromagnetic fcc Co (lower in r²SCAN than its usual form) and fcc Pt.", "Our list of phases has no other structure of this formula, so none was compared.", "r²SCAN puts the magnetic metals Cr, Fe and Co too low in energy beside many of their compounds, so one that has been made can seem unstable, most of all where that element is among its competing phases. In our tests, the formation energies of CoSb, Co₂P, Zr₂Co, HfCo₂, FeGe, FeSi and Cr₃Si lay about 0.1 to 0.2 eV per atom above measured ones, but those of Pt's alloys with Cr or Fe (CrPt₃, FePt, FePt₃ and Fe₃Pt) lay about as far below.", "r²SCAN can give a metal moments that are too large, or that the real one lacks, and can choose the wrong order."], "values": {"formation_energy_eV_per_atom": -0.072, "energy_above_hull_meV_per_atom": 102, "cohesive_energy_eV_per_atom": 4.98, "band_gap_eV": 0.0, "states_at_fermi_level_per_eV_per_atom": 0.68, "unenhanced_sommerfeld_coefficient_mJ_per_K2_per_mol_of_atoms": 1.59, "density_g_per_cm3": 11.74, "volume_Å3_per_atom": 12.1, "magnetic_order": "ferromagnetic", "kind_of_order_is_decided_in_this_method": true, "net_moment_μB_per_formula_unit": 8.92, "formation_energy_with_spin_orbit_eV_per_atom": -0.069, "band_gap_with_spin_orbit_eV": 0.0, "states_at_fermi_level_with_spin_orbit_per_eV_per_atom": 0.69, "dimensions_of_bonding": 3, "is_polar": false, "nearest_neighbours_Å": {"Co–Co": 2.44, "Fe–Co": 2.45, "Co–Pt": 2.55}, "neighbours": {"Fe": "7 Co at 2.45 to 2.86 Å, 3 Pt (1 at 2.57 and 2 at 2.58 Å) and 2 Fe at 2.80 Å [cuboctahedron]", "Co1": "8 Co at 2.44 to 2.59 Å, 1 Fe at 2.59 Å and 3 Pt (2 at 2.64 and 1 at 2.67 Å) [cuboctahedron]", "Co2": "8 Co at 2.44 to 2.63 Å, 3 Fe (1 at 2.45 and 2 at 2.48 Å) and 1 Pt at 2.55 Å [cuboctahedron]", "Co3": "6 Co (3 at 2.46, 2 at 2.54 and 1 at 2.55 Å), 3 Fe (2 at 2.56 and 1 at 2.86 Å) and 3 Pt (2 at 2.64 and 1 at 2.70 Å) [cuboctahedron]", "Pt": "7 Co at 2.55 to 2.70 Å, 3 Fe (1 at 2.57 and 2 at 2.58 Å) and 2 Pt at 2.70 Å [cuboctahedron]"}, "lowest_mixture_of_other_formulas": [{"formula": "Co3Pt", "space_group": "P6_3/mmc", "share_of_atoms": 0.533, "formation_energy_eV_per_atom": -0.117, "structure_is_from": "the Materials Project"}, {"formula": "FeCo", "space_group": "Pm-3m", "share_of_atoms": 0.333, "formation_energy_eV_per_atom": -0.219, "structure_is_from": "the Materials Project"}, {"formula": "FeCoPt2", "space_group": "P4/mmm", "share_of_atoms": 0.133, "formation_energy_eV_per_atom": -0.293, "structure_is_from": "OQMD"}], "energy_above_that_mixture_meV_per_atom": 102}, "structure": {"cell": {"a": 5.752, "b": 3.633, "c": 5.789, "beta": 91.13}, "sites": [["Fe", "2e", 0.179, 0.25, 0.0487], ["Co", "2e", 0.3612, 0.25, 0.4611], ["Co", "2e", 0.5467, 0.25, 0.8436], ["Co", "2e", 0.7279, 0.25, 0.2483], ["Pt", "2e", 0.9488, 0.25, 0.6641]], "relaxed_in": "r²SCAN", "before_relaxation": {"source": "a calculated one from the Alexandria database", "space_group": "P2_1/m", "cell": {"a": 5.755, "b": 3.657, "c": 5.811, "beta": 90.93}, "sites": [["Fe", "2e", 0.1731, 0.25, 0.0479], ["Co", "2e", 0.3641, 0.25, 0.4574], ["Co", "2e", 0.5445, 0.25, 0.8505], ["Co", "2e", 0.7312, 0.25, 0.248], ["Pt", "2e", 0.9472, 0.25, 0.663]]}}, "run_times": {"relaxation_and_ground_state": ["The learned potential PET-OMat, first guess at the structure, which DFT may not use (10 atoms): 7 s on 4 vCPUs (AMD EPYC).", "r²SCAN single point, 2 runs (10 atoms): 16 s (350 k-points, light settings) and 17 s (72 k-points, spin-polarised) on 4 vCPUs (Intel Xeon).", "r²SCAN single point, 49 runs (spin-polarised): from 10 s (10 atoms, 350 k-points, light settings) to 2.3 min (20 atoms, 192 k-points, light settings) on 16 vCPUs, summing to 31 min.", "r²SCAN relaxation, 6 runs (spin-polarised): from 17 s (10 atoms, 320 k-points, 6 steps) to 2.4 min (20 atoms, 360 k-points, 7 steps) on 16 vCPUs, summing to 8.0 min.", "r²SCAN single point with band energies, 2 runs (10 atoms, 672 k-points, bands at 243 k-points, spin-polarised): 54 to 65 s each on 16 vCPUs (Intel Xeon).", "r²SCAN single point with density of states (10 atoms, 160 k-points, 1,280-point k-mesh for the density of states, spin-polarised): 12 s on 16 vCPUs (AMD EPYC).", "r²SCAN+SOC single point with density of states (10 atoms, 160 k-points, 1,280-point k-mesh for the density of states): 2.1 min on 16 vCPUs (Intel Xeon).", "Together these used 11 vCPU-hours."]}}